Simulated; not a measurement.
{"property": "migration barrier, by several methods", "host": "Ga2O3", "host_structure": "β-phase", "defect": "interstitial N", "charge": 1, "unpaired_electrons": 2, "definition": "The highest point of the lowest path that was found on which the guest can travel without end in at least one direction, counted from the defect's lowest form (a form is a relaxed local minimum), at a fixed charge and spin. As for diffusion in equilibrium, the path needn't pass through that form, though a guest that starts there has to get out of it first. The guest may take a host atom's site while that atom stays beside it (within 3.3 Å for the lowest form, unless the path has a lower one, and about 4.5 Å on the way, or 0.3 Å more in the larger cell). It leaves out the energy to form the defect, and any trapping at others. That path is r²SCAN's, for travel along [0 1 0]. A rough first look in r²SCAN tried the charges +3, +1, −1 and −3. This one was taken as the lowest of those over part of the gap. It needn't be the stable one at a given Fermi level.", "in_every_method": "The structures are r²SCAN's, in fixed supercells on the host's r²SCAN lattice, and the other methods' values are at those. A method shares the doubts of those that it builds on. There is no zero-point, thermal or spin–orbit term, and the two functionals have no added dispersion term. The number of unpaired electrons is held. A charged cell has a uniform background, and no correction, which would nearly cancel in a barrier.", "check_against_measurements": "The only measured barriers of interstitials in oxides were of H, Li and He in TiO₂, SnO₂ and In₂O₃. The methods agreed far better with each other than with those. The search can miss a lower form or path, which no later method would mend, and a measured barrier can include trapping or be along a harder direction.", "methods": [{"method": "r²SCAN", "program": "dft", "how": "Plane-wave PAW DFT, on the host's r²SCAN lattice, with the supercell fixed and all atoms free. Forms were relaxed from many starts and joined by climbing-image elastic bands, in r²SCAN at 420 eV, in 90 sites with one mean-value k-point. The search then went on from its low forms and hops in 240 sites with one mean-value k-point. In all it took 297 relaxations and 262 bands in r²SCAN. r²SCAN's barrier is from single points on the deciding structures, at 520 eV with 2×2×2 k-points. Those runs were made earlier, and aren't among the times below.", "known_error": "It missed 5 measured barriers in oxides by 0.42 eV on average (at worst 1.16 too low).", "doubts": ["Some of these results are doubtful; see the notes after them."], "barrier_eV": 1.8, "notes_on_the_results": {"doubts": ["If the spin changes on the way, to 0 unpaired electrons, the barrier in r²SCAN could be as low as 1.16 eV, or lower if opposite spins part. The crossing between the spins wasn't calculated.", "If the spin changes on the way, to 0 unpaired electrons, the barrier in HSE06 could be as low as 1.17 eV, or lower if opposite spins part. The crossing between the spins wasn't calculated. That was in the earlier runs, in which HSE06 also relaxed the structures.", "In r²SCAN, in the smaller cell, this record's own spin lies at only 1.11 eV at the highest saddle of the path with 0 unpaired electrons. So the search may have missed a lower path that needs no change of spin, though that path wasn't followed in this spin, and could be higher elsewhere."]}}, {"method": "HSE06", "program": "dft", "how": "r²SCAN's value, plus the change from r²SCAN to HSE06 in self-consistent single points, in 90 sites at 520 eV with one mean-value k-point.", "known_error": "It missed 5 measured barriers in oxides by 0.44 eV on average (at worst 1.17 too low).", "barrier_eV": 2.11}, {"method": "RPA+ on r²SCAN's orbitals", "program": "dft", "how": "r²SCAN's value, plus the change from r²SCAN to exact exchange with random-phase correlation and a local short-range correction, evaluated once on r²SCAN's orbitals. That is for the whole cell of 90 sites at 500 eV, without the cores' correlation, at the one k-point (½, ½, 0).", "known_error": "It missed 5 measured barriers in oxides by 0.47 eV on average (at worst 1.16 too low). Another k-point moved its change by up to 0.24 eV in a test with a small gap, and by 0.03 or less in four others.", "barrier_eV": 1.7, "each_run_with_its_scf": ["30.6 minutes on 32 vCPUs, with 28 GiB", "30.5 minutes on 32 vCPUs, with 28 GiB"]}, {"method": "RPA+ on HSE06's orbitals", "program": "dft", "how": "HSE06's value, plus the change from HSE06 to exact exchange with random-phase correlation and a local short-range correction, evaluated once on HSE06's orbitals. That is for the whole cell of 90 sites at 500 eV, without the cores' correlation, at the one k-point (½, ½, 0).", "known_error": "It missed 5 measured barriers in oxides by 0.47 eV on average (at worst 1.16 too low). Other k-points moved its change by up to 0.05 eV in five hops in Si and Ge.", "barrier_eV": 1.77, "each_run_with_its_scf": ["51.9 minutes on 60 vCPUs, with 42 GiB", "53.2 minutes on 60 vCPUs, with 42 GiB"]}, {"method": "CCSD(T) embedded in RPA+", "program": "dft", "how": "The value in RPA+ on HSE06's orbitals, plus the change when coupled cluster with singles, doubles and perturbative triples replaces it for 20 electrons on and around 1 N and 2 O, in the same cell and at the same k-point. It keeps about 8 to 11 virtual natural orbitals for each occupied one, with an MP2 correction for more. The rest of the crystal stays in RPA+.", "known_error": "It missed 5 measured barriers in oxides by 0.46 eV on average (at worst 1.13 too low). A larger region or more virtual orbitals moved it by up to 0.03 eV in five simple closed-shell hops.", "barrier_eV": 1.84, "each_run_with_its_scf_and_rpa": ["38.4 minutes on 60 vCPUs, with 42 GiB", "100.7 minutes on 60 vCPUs, with 42 GiB"]}], "warnings_in_those_runs": {"correlation_precision": "With these settings, the correlated method runs partly below double precision."}, "structures": {"about": "r²SCAN's places in the smaller cell, in Å, of the atoms near the change, at the minimum and then at the saddle, where like atoms are paired by nearness. The saddle needn't lie beside the minimum, so the arrows needn't show a single hop, and an atom's periodic image may be nearer to the guest than the place that is shown. A star marks CCSD(T)'s region.", "unit_cell_ang": [[12.255, 0.0, 0.0], [0.0, 3.039, 0.0], [-1.386, 0.0, 5.64]], "supercell_ang": [[0.0, -9.117, 0.0], [7.513, -4.558, -5.64], [10.869, 0.0, 5.64]], "atoms": ["N* 0.00 0.00 0.00 → -1.00 0.51 0.47", "O* -0.67 -0.97 -0.36 → 0.10 -0.45 -0.36", "O* -2.47 1.04 0.85 → -2.63 1.07 0.80", "Ga 0.65 -0.34 1.87 → 0.52 -0.46 1.58", "Ga 0.35 -2.13 -1.74 → 0.33 -2.02 -1.61", "Ga 0.38 1.22 -1.66 → 0.38 1.12 -1.66", "O -1.61 -2.05 -2.31 → -1.56 -1.95 -2.21", "O -2.55 -2.01 0.86 → -2.44 -1.95 0.86", "O -0.02 2.64 -0.40 → 0.02 2.60 -0.43", "O -0.92 -0.45 2.77 → -0.91 -0.50 2.77", "Ga -2.92 -2.00 -0.95 → -2.91 -1.98 -0.92", "Ga -2.91 1.06 -0.93 → -3.01 1.07 -1.07", "O -0.04 -3.50 -0.42 → -0.04 -3.48 -0.39", "O 0.48 -0.47 -2.86 → 0.50 -0.45 -2.94", "O 1.52 1.22 1.79 → 1.48 1.08 1.71", "Ga 0.42 2.65 1.38 → 0.43 2.55 1.37", "Ga -2.81 -0.47 2.01 → -2.86 -0.52 2.10", "O 2.17 -1.94 -1.17 → 2.22 -1.97 -1.21", "O 2.23 1.10 -1.19 → 2.24 1.07 -1.22", "O -1.54 1.05 -2.21 → -1.56 1.06 -2.23", "O 1.45 -1.94 1.67 → 1.44 -2.01 1.69", "O -0.91 2.58 2.69 → -0.92 2.55 2.67", "Ga 3.22 -0.43 -0.92 → 3.22 -0.45 -0.91", "Ga 0.41 -3.44 1.36 → 0.42 -3.52 1.38", "Ga -2.79 2.57 2.01 → -2.82 2.63 2.06"]}, "run_times": ["r²SCAN single point, in the DFT code, 2 runs (91 atoms): 16 to 17 s each on 16 vCPUs (AMD EPYC).", "HSE06 single point, in the DFT code, 2 runs (91 atoms): 105 to 126 s each on 16 vCPUs (AMD EPYC, Intel Xeon).", "RPA+ single point on r²SCAN's orbitals, in the DFT code, 2 runs (91 atoms): 1,832 to 1,840 s each on 32 vCPUs (AMD EPYC).", "RPA+ single point on HSE06's orbitals, in the DFT code, 2 runs (91 atoms): 3,113 to 3,192 s each on 60 vCPUs (Intel Xeon).", "CCSD(T) within RPA+ single point on HSE06's orbitals, in the DFT code, 2 runs (91 atoms): 2,304 to 6,043 s each on 60 vCPUs (AMD EPYC, Intel Xeon)."]}